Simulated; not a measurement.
{"formula": "Sc2Cu6Zn", "space_group": "P-3m1", "property": "electric field gradients and quadrupole couplings", "method": {"name": "r²SCAN", "program": "dft", "known_error": "In our tests on 74 crystals, 83 quadrupole couplings of various elements lay typically 10% from the measured ones, and within 25% four times in five, though small ones can be far off."}, "notes": ["The gradients are for atoms at rest. Vzz is the tensor's principal value of largest size. A coupling is the size of eQVzz/h, for the isotope's tabulated quadrupole moment Q (Stone, IAEA, INDC(NDS)-0833, 2021)."], "caution": "Some of these results are doubtful; see the notes after them.", "structure": {"cell": {"a": 5.168, "c": 5.568}, "sites": [["Sc", "2d", "1/3", "2/3", 0.1458], ["Cu", "6i", 0.1766, 0.8234, 0.6651], ["Zn", "1a", 0, 0, 0]], "relaxed_in": "r²SCAN", "starting_structure": "a calculated one from the Alexandria database"}, "values": {"sites": {"Sc": {"Vzz_1e21_V_per_m2": 0.24, "asymmetry": 0.0, "isotope": "45Sc", "quadrupole_coupling_size_MHz": 1.26, "highest_NQR_line_MHz": 0.27}, "Cu": {"Vzz_1e21_V_per_m2": 2.31, "asymmetry": 0.5, "Vzz_axis": "at right angles to c", "isotope": "63Cu", "quadrupole_coupling_size_MHz": 12.3, "highest_NQR_line_MHz": 6.39}, "Zn": {"Vzz_1e21_V_per_m2": -0.79, "asymmetry": 0.0, "isotope": "67Zn", "quadrupole_coupling_size_MHz": 2.32, "highest_NQR_line_MHz": 0.697}}}, "ground_state": {"method": "r²SCAN", "program": "dft", "energy_above_hull_meV_per_atom": 69, "magnetic_order": "none"}, "notes_on_the_results": {"notes": ["By Löwdin's projections, Cu's d orbitals hold 9.76 electrons, and dxy + dx²−y² − (dxz + dyz)/2 − dz² is +0.02, with z along the axis of Vzz. These counts move charge from anions to cations, so they compare only between sites with like neighbours, and to about 0.03 electron. A positive imbalance makes Vzz more positive, but uneven p orbitals, which aren't counted, often outweigh it.", "At Sc and Zn, a coarser mesh of k-points may change the gradient by up to a quarter, or by 0.04 × 10²¹ V/m² where it is small."]}, "run_times": {"this_property": ["r²SCAN single point with electric field gradients, 2 runs (9 atoms): 13 s (1,440 k-points) and 24 s (3,645 k-points) on 16 vCPUs (AMD EPYC).", "r²SCAN single point (9 atoms, 900 k-points): 69 s on 4 vCPUs (Intel Xeon).", "Together these used 14 vCPU-minutes."]}}